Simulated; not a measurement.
{"subject": "A step of wet etching: the Si–O bond of Si(OH)₃–OAs(OH)₂, attacked in water by HF with H₃PO₄, with 3 further water molecules", "context": "The cluster is a free molecule that stands for one site of arsenic-doped oxide, with no lattice to hold it. The etchant is met in hot phosphoric acid with a fluoride. Clusters and etchants are crossed systematically, so this needn't be a workable etch, and one step's rate isn't a film's etch rate.", "cluster_smiles": "O[As](O)[O:2][Si:1](O)(O)O", "etchant_smiles": "[FH:3].OP(O)(O)=O", "numbered_atoms": "1 is the centre, 2 leaves it, and 3 or an atom like it attacks. Protons on N, O, S and halogens are free to move, so the names are of the starting forms.", "total_charge": 0, "method": {"search": "A learned potential (OrbMol-v2), with a correction for the solvent that we fitted to DFT, searched at random for the complexes, intermediates and saddles, with protons passing directly or by way of the other molecules. It kept only paths on which the named etchant breaks the named bond, though a water may bind the centre too, and which leave the cluster's other bonds whole. So an attack by another of the molecules, on another bond or on a capping group may be faster. Most of that search ran on a quicker network that we taught to copy the potential, which then refined the lowest. All structures are closed shells, so no path by way of radicals, or of the solid's own electrons and holes, was searched.", "structures_and_vibrations": "B3LYP-D4 in PySCF, in a C-PCM continuum of water with SMD's radii (but at least 2 Å for metals), then converged the lowest candidates, followed each saddle downhill to both its ends by relaxations in short steps, and gave the vibrations, by differences of its forces. Its basis is def2-SVP on H to F, and def2-TZVP on heavier atoms without the main groups' f functions, with diffuse functions on N, chalcogens and halogens. Every structure, vibration and energy here is from DFT or beyond. ", "energies": "Final energies are single points by PySCF, in the def2-TZVPD basis with density fitting, in SMD's continuum of water at 25 °C, with SMD18's radii for Br and I and at least 2 Å for each metal. Elements past Kr have def2's scalar-relativistic core potentials, and there is no other relativity, no spin–orbit coupling and no counterpoise correction. The second continuum is C-PCM, with 1.2 times the van der Waals radii (1.32 Å for H, and at least 2.4 Å for metals) and no surface tensions. The values in a vacuum are on the same structures. There most ions with two or more negative charges don't bind their last electrons, which only the basis holds in. CCSD(T) is a composite estimate of its basis limit in a vacuum, with ωB97M-V's solvation energy added: Hartree–Fock in quadruple zeta, MP2's correlation extrapolated from triple and quadruple zeta (both by PySCF), and Psi4's DLPNO-CCSD(T) less its local MP2 in triple zeta, with its normal cut-offs, but for a tight one on pairs and looser ones on triples. The bases are jun-cc-pV(n+d)Z for H, B to F and Al to Cl, cc-pwCVnZ for the d block, and aug-cc-pwCVnZ less its highest diffuse shell for the heavier p block, with core potentials from Cu on. The d block's outer cores and the heavier p block's d shells are correlated, and other cores are frozen. On 14 small reactions of ours, the local approximation was 0.014 eV (0.6% of their mean size) from canonical CCSD(T) on average, and at most 0.04 eV (3%), and bound every complex a little too weakly.", "charges_and_bond_orders": "Charges, Wiberg's bond orders (both in intrinsic atomic orbitals) and frontier levels are ωB97M-V's in SMD. Atoms are numbered by their lines in that point's own structure, and angles are in degrees.", "free_energies": "A free energy adds to each method's energy the zero-point and thermal terms of a rigid rotor and harmonic oscillator, with Grimme's free-rotor entropy for soft modes, at 1 mol/L. Each state is the lowest arrangement that was found for it, with no symmetry number or entropy of conformers, so values are for one bond. Changes of conformer and of hydrogen bonds, the moves of protons away from an intermediate's centre or within the reactants' and products' complexes, and a metal's uptake of water are all taken to be fast.", "barriers_and_rates": "The barrier is the largest rise in free energy along the path, from the separate reactants, their complex, or any intermediate that is reached before that rise's top. B3LYP-D4, with estimated thermal terms, judges which minima off the path are so reached. But where such a minimum seemed deep enough to raise the barrier, and its way in lay within about 30 kJ/mol of that top, ωB97M-V at 25 °C settles it for all methods. Every method's barrier is along the path that is lowest by ωB97M-V, which needn't be its own lowest. Rates are Eyring's, with no tunnelling or recrossing. The continuum is that of pure water at 25 °C at every temperature, which is a rough stand-in for a hot or concentrated bath, and its own entropy is counted in the energy. Bringing molecules together costs a gas's entropy here, so a barrier from the separate reactants probably grows too fast with temperature, by roughly 15 kJ/mol in 100 K, and these rates give no reliable activation energy."}, "known_errors": "These calculations missed their check against measurements, in every method. On 31 measured rates of molecules in water, ωB97M-V's barriers are 13 kJ/mol (17%) off on average, which is over a hundredfold in rate. It orders 49 of 53 clearly different pairs of molecules' rates rightly, but its differences are about as far off as the measured ones are large. Against 19 etch rates of Si, Ge and their compounds, each taken as one site's barrier, it's 27 kJ/mol (30%) off, and orders only 16 of 21 clear pairs rightly, so it doesn't predict selectivities. Its 22 activation energies are 30 kJ/mol (51%) too low on average. No molecule tested an oxidation, fluoride's attack on Si, or any bond of Si or Ge but Si–O, and nothing tested HfO₂, ZrO₂, a low-k film or any III–V compound but AlN. For Si–O bonds, ωB97M-V's barriers are 13 kJ/mol (19%) too high on average for four methylsiloxanes with H₃O⁺ and OH⁻, but 30 (30%) too low against six etch rates of silica. In our own tests, three new searches in place of the one, with an earlier and less thorough way of following them up, moved 102 barriers by 4 kJ/mol (6%) on average, 13 of them by over 10, and by at most 26. Converging and vibrating the structures again in a triple-zeta basis on every atom moved 21 smaller cases' barriers by 1.2 kJ/mol (1.4%) on average, and by at most 4. The forces leave out the grid's response. Adding it, on a finer grid, moved 34 structures' free energies by 0.3 kJ/mol on average (0.4% of a typical barrier), and by at most 3.", "separate_reactants": {"about": "The zero of every level is the cluster alone at 1 mol/L, and the etchant together with its waters at 1 mol/L, each in the continuum. That leaves out the coming together of HF and H₃PO₄ from a dilute bath, whose free energy is +3 kJ/mol by ωB97M-V at 1 mol/L, from three waters round each.", "cluster": {"centre": "Si5", "centre's_charge": 1.93, "centre's_neighbours": [{"atoms": "Si5–O4", "group": "O(As), which leaves", "length_ang": 1.64, "bond_order": 0.74, "charge": -0.97, "hydrogen_bonds_accepted": 0}, {"atoms": "Si5–O6", "group": "OH", "length_ang": 1.634, "bond_order": 0.75, "charge": -0.92, "hydrogen_bonds_accepted": 0, "angle_from_the_leaving_atom": 111}, {"atoms": "Si5–O7", "group": "OH", "length_ang": 1.636, "bond_order": 0.74, "charge": -0.92, "hydrogen_bonds_accepted": 0, "angle_from_the_leaving_atom": 112}, {"atoms": "Si5–O8", "group": "OH", "length_ang": 1.639, "bond_order": 0.75, "charge": -0.94, "hydrogen_bonds_accepted": 0, "angle_from_the_leaving_atom": 108}], "highest_filled_eV": -10.252, "lowest_empty_eV": 0.739}, "etchant_with_its_waters": {"molecules": "H₃PO₄ + HF + 3 H₂O", "highest_filled_eV": -11.449}}, "mechanism": "associative: the centre takes a new group, and the bond breaks afterwards", "lowest_path_found": [{"point": "the reactants' complex", "molecules": "AsSiH₅O₆ + H₂PO₄⁻ + HF + H₃O⁺ + 2 H₂O", "free_energy_at_25_C_kJ_per_mol": {"ωB97M-V": 17.0, "PBE0-D3(BJ)": 3.3, "r²SCAN-D4": 1.7, "LC-ωPBE-D3(BJ)": 13.9, "ωB97M-V in C-PCM": 22.3}, "energy_without_thermal_terms_by_ωB97M-V_kJ_per_mol": -57.8, "centre": "Si5", "centre's_charge": 1.93, "centre's_neighbours": [{"atoms": "Si5–O4", "group": "O(As), which leaves", "length_ang": 1.633, "bond_order": 0.74, "charge": -0.96, "hydrogen_bonds_accepted": 0}, {"atoms": "Si5–O6", "group": "OH", "length_ang": 1.625, "bond_order": 0.77, "charge": -0.93, "hydrogen_bonds_accepted": 0, "angle_from_the_leaving_atom": 109}, {"atoms": "Si5–O7", "group": "OH", "length_ang": 1.639, "bond_order": 0.74, "charge": -0.92, "hydrogen_bonds_accepted": 0, "angle_from_the_leaving_atom": 112}, {"atoms": "Si5–O8", "group": "OH", "length_ang": 1.638, "bond_order": 0.73, "charge": -0.91, "hydrogen_bonds_accepted": 1, "angle_from_the_leaving_atom": 111}]}, {"point": "saddle 1", "what": "Between the two ends of its descents, Si5–F9 forms and H25 moves from F9 to O12.", "unstable_mode_per_cm": "188i", "that_mode_mostly_changes": ["Si5–F9", "F9–H25"], "free_energy_at_25_C_kJ_per_mol": {"ωB97M-V": 52.3, "PBE0-D3(BJ)": 47.3, "r²SCAN-D4": 39.6, "LC-ωPBE-D3(BJ)": 51.0, "ωB97M-V in C-PCM": 53.9}, "energy_without_thermal_terms_by_ωB97M-V_kJ_per_mol": -23.0, "centre": "Si5", "centre's_charge": 1.9, "centre's_neighbours": [{"atoms": "Si5–O4", "group": "O(As), which leaves", "length_ang": 1.638, "bond_order": 0.72, "charge": -0.95, "hydrogen_bonds_accepted": 0}, {"atoms": "Si5–O6", "group": "OH", "length_ang": 1.645, "bond_order": 0.75, "charge": -0.91, "hydrogen_bonds_accepted": 0, "angle_from_the_leaving_atom": 119}, {"atoms": "Si5–O7", "group": "OH", "length_ang": 1.674, "bond_order": 0.67, "charge": -0.86, "hydrogen_bonds_accepted": 1, "angle_from_the_leaving_atom": 117}, {"atoms": "Si5–O8", "group": "OH", "length_ang": 1.683, "bond_order": 0.65, "charge": -0.9, "hydrogen_bonds_accepted": 1, "angle_from_the_leaving_atom": 99}, {"atoms": "Si5–F9", "group": "F", "length_ang": 2.178, "bond_order": 0.22, "charge": -0.64, "hydrogen_bonds_accepted": 1, "angle_from_the_leaving_atom": 81}], "other_changing_bonds": [{"atoms": "F9–H25", "length_ang": 1.326, "bond_order": 0.25}, {"atoms": "O12–H25", "length_ang": 1.072, "bond_order": 0.57}]}, {"point": "intermediate 1", "what": "an adduct", "molecules": "AsSiH₅O₆F⁻ + H₃PO₄ + H₃O⁺ + 2 H₂O", "free_energy_at_25_C_kJ_per_mol": {"ωB97M-V": 22.8, "PBE0-D3(BJ)": 19.0, "r²SCAN-D4": 9.2, "LC-ωPBE-D3(BJ)": 19.3, "ωB97M-V in C-PCM": 23.7}, "energy_without_thermal_terms_by_ωB97M-V_kJ_per_mol": -50.5, "centre": "Si5", "centre's_charge": 1.89, "centre's_neighbours": [{"atoms": "Si5–O4", "group": "O(As), which leaves", "length_ang": 1.69, "bond_order": 0.65, "charge": -0.93, "hydrogen_bonds_accepted": 1}, {"atoms": "Si5–O6", "group": "OH", "length_ang": 1.78, "bond_order": 0.52, "charge": -0.85, "hydrogen_bonds_accepted": 1, "angle_from_the_leaving_atom": 89}, {"atoms": "Si5–O7", "group": "OH", "length_ang": 1.689, "bond_order": 0.67, "charge": -0.88, "hydrogen_bonds_accepted": 1, "angle_from_the_leaving_atom": 120}, {"atoms": "Si5–O8", "group": "OH", "length_ang": 1.671, "bond_order": 0.72, "charge": -0.92, "hydrogen_bonds_accepted": 0, "angle_from_the_leaving_atom": 120}, {"atoms": "Si5–F9", "group": "F", "length_ang": 1.735, "bond_order": 0.47, "charge": -0.64, "hydrogen_bonds_accepted": 0, "angle_from_the_leaving_atom": 90}], "imaginary_modes_counted_as_real_per_cm": ["39i"]}, {"point": "saddle 2", "what": "Between the two ends of its descents, H22 moves from O10 to O4.", "unstable_mode_per_cm": "696i", "that_mode_mostly_changes": ["O4–H22", "O10–H22"], "free_energy_at_25_C_kJ_per_mol": {"ωB97M-V": 28.4, "PBE0-D3(BJ)": 20.2, "r²SCAN-D4": 12.5, "LC-ωPBE-D3(BJ)": 23.4, "ωB97M-V in C-PCM": 32.1}, "energy_without_thermal_terms_by_ωB97M-V_kJ_per_mol": -41.4, "centre": "Si5", "centre's_charge": 1.91, "centre's_neighbours": [{"atoms": "Si5–O4", "group": "O(As), which leaves", "length_ang": 1.812, "bond_order": 0.48, "charge": -0.86, "hydrogen_bonds_accepted": 1}, {"atoms": "Si5–O6", "group": "OH", "length_ang": 1.68, "bond_order": 0.67, "charge": -0.88, "hydrogen_bonds_accepted": 1, "angle_from_the_leaving_atom": 89}, {"atoms": "Si5–O7", "group": "OH", "length_ang": 1.669, "bond_order": 0.72, "charge": -0.92, "hydrogen_bonds_accepted": 0, "angle_from_the_leaving_atom": 92}, {"atoms": "Si5–O8", "group": "OH", "length_ang": 1.691, "bond_order": 0.65, "charge": -0.85, "hydrogen_bonds_accepted": 1, "angle_from_the_leaving_atom": 87}, {"atoms": "Si5–F9", "group": "F", "length_ang": 1.71, "bond_order": 0.5, "charge": -0.65, "hydrogen_bonds_accepted": 0, "angle_from_the_leaving_atom": 178}], "other_changing_bonds": [{"atoms": "O4–H22", "length_ang": 1.237, "bond_order": 0.39}, {"atoms": "O10–H22", "length_ang": 1.178, "bond_order": 0.44}]}, {"point": "intermediate 2", "what": "an adduct", "molecules": "AsSiH₆O₆F + H₃PO₄ + 3 H₂O", "free_energy_at_25_C_kJ_per_mol": {"ωB97M-V": 24.1, "PBE0-D3(BJ)": 22.6, "r²SCAN-D4": 19.1, "LC-ωPBE-D3(BJ)": 23.2, "ωB97M-V in C-PCM": 28.9}, "energy_without_thermal_terms_by_ωB97M-V_kJ_per_mol": -50.6, "centre": "Si5", "centre's_charge": 1.92, "centre's_neighbours": [{"atoms": "Si5–O4", "group": "OH(As), which leaves", "length_ang": 1.853, "bond_order": 0.42, "charge": -0.78, "hydrogen_bonds_accepted": 0}, {"atoms": "Si5–O6", "group": "OH", "length_ang": 1.673, "bond_order": 0.68, "charge": -0.88, "hydrogen_bonds_accepted": 1, "angle_from_the_leaving_atom": 87}, {"atoms": "Si5–O7", "group": "OH", "length_ang": 1.664, "bond_order": 0.72, "charge": -0.92, "hydrogen_bonds_accepted": 0, "angle_from_the_leaving_atom": 88}, {"atoms": "Si5–O8", "group": "OH", "length_ang": 1.674, "bond_order": 0.68, "charge": -0.88, "hydrogen_bonds_accepted": 1, "angle_from_the_leaving_atom": 87}, {"atoms": "Si5–F9", "group": "F", "length_ang": 1.708, "bond_order": 0.51, "charge": -0.65, "hydrogen_bonds_accepted": 0, "angle_from_the_leaving_atom": 179}]}, {"point": "saddle 3", "what": "Between the two ends of its descents, Si5–O4 breaks.", "unstable_mode_per_cm": "97i", "that_mode_mostly_changes": ["O4–Si5"], "free_energy_at_25_C_kJ_per_mol": {"ωB97M-V": 38.9, "PBE0-D3(BJ)": 33.5, "r²SCAN-D4": 28.0, "LC-ωPBE-D3(BJ)": 39.4, "ωB97M-V in C-PCM": 45.7}, "energy_without_thermal_terms_by_ωB97M-V_kJ_per_mol": -41.2, "centre": "Si5", "centre's_charge": 1.94, "centre's_neighbours": [{"atoms": "Si5–O4", "group": "OH(As), which leaves", "length_ang": 2.125, "bond_order": 0.28, "charge": -0.79, "hydrogen_bonds_accepted": 0}, {"atoms": "Si5–O6", "group": "OH", "length_ang": 1.664, "bond_order": 0.7, "charge": -0.87, "hydrogen_bonds_accepted": 1, "angle_from_the_leaving_atom": 81}, {"atoms": "Si5–O7", "group": "OH", "length_ang": 1.646, "bond_order": 0.76, "charge": -0.91, "hydrogen_bonds_accepted": 0, "angle_from_the_leaving_atom": 84}, {"atoms": "Si5–O8", "group": "OH", "length_ang": 1.647, "bond_order": 0.71, "charge": -0.9, "hydrogen_bonds_accepted": 1, "angle_from_the_leaving_atom": 87}, {"atoms": "Si5–F9", "group": "F", "length_ang": 1.662, "bond_order": 0.55, "charge": -0.63, "hydrogen_bonds_accepted": 0, "angle_from_the_leaving_atom": 175}]}, {"point": "the products' complex", "molecules": "SiH₃O₃F + H₃PO₄ + AsH₃O₃ + 3 H₂O", "free_energy_at_25_C_kJ_per_mol": {"ωB97M-V": -1.9, "PBE0-D3(BJ)": -13.5, "r²SCAN-D4": -13.8, "LC-ωPBE-D3(BJ)": -3.3, "ωB97M-V in C-PCM": -5.5}, "energy_without_thermal_terms_by_ωB97M-V_kJ_per_mol": -72.4, "centre": "Si5", "centre's_charge": 2.0, "centre's_neighbours": [{"atoms": "Si5–O4", "group": "OH(As), which leaves", "length_ang": 3.592, "bond_order": 0, "charge": -0.81, "hydrogen_bonds_accepted": 1}, {"atoms": "Si5–O6", "group": "OH", "length_ang": 1.639, "bond_order": 0.73, "charge": -0.89, "hydrogen_bonds_accepted": 1}, {"atoms": "Si5–O7", "group": "OH", "length_ang": 1.613, "bond_order": 0.81, "charge": -0.94, "hydrogen_bonds_accepted": 0}, {"atoms": "Si5–O8", "group": "OH", "length_ang": 1.616, "bond_order": 0.78, "charge": -0.92, "hydrogen_bonds_accepted": 1}, {"atoms": "Si5–F9", "group": "F", "length_ang": 1.611, "bond_order": 0.62, "charge": -0.59, "hydrogen_bonds_accepted": 0}]}], "barrier": {"at_25_C_kJ_per_mol": {"ωB97M-V": 52.3, "PBE0-D3(BJ)": 47.3, "r²SCAN-D4": 39.6, "LC-ωPBE-D3(BJ)": 51.0, "ωB97M-V in C-PCM": 53.9}, "range_over_the_methods_kJ_per_mol": 14.3, "that_range_as_percent_of_ωB97M-V's_barrier": 27, "by_ωB97M-V_it_runs": "from the separate reactants to saddle 1", "its_parts_by_ωB97M-V_kJ_per_mol": {"energy_in_a_vacuum": -121.3, "the_continuum": 98.3, "zero_point_energy": 11.3, "thermal_enthalpy": -5.9, "minus_T_times_entropy": 69.9}, "the_same_rise_by_the_structures'_B3LYP-D4_kJ_per_mol": 40.3}, "rates": [{"celsius": 25, "barrier_by_ωB97M-V_kJ_per_mol": 52.3, "log10_of_the_rate_per_second_with_1_mol_per_L_of_etchant_with_its_parts_together": {"ωB97M-V": 3.6, "PBE0-D3(BJ)": 4.5, "r²SCAN-D4": 5.9, "LC-ωPBE-D3(BJ)": 3.9, "ωB97M-V in C-PCM": 3.4}}, {"celsius": 80, "barrier_by_ωB97M-V_kJ_per_mol": 65.3, "log10_of_the_rate_per_second_with_1_mol_per_L_of_etchant_with_its_parts_together": {"ωB97M-V": 3.2, "PBE0-D3(BJ)": 4.0, "r²SCAN-D4": 5.1, "LC-ωPBE-D3(BJ)": 3.4, "ωB97M-V in C-PCM": 3.0}}, {"celsius": 160, "barrier_by_ωB97M-V_kJ_per_mol": 84.3, "log10_of_the_rate_per_second_with_1_mol_per_L_of_etchant_with_its_parts_together": {"ωB97M-V": 2.8, "PBE0-D3(BJ)": 3.4, "r²SCAN-D4": 4.3, "LC-ωPBE-D3(BJ)": 2.9, "ωB97M-V in C-PCM": 2.6}}], "net_reaction": {"about": "That bond's reaction with the neutral reagent, between separate molecules in the continuum with no explicit water, each at 1 mol/L but for water, which is pure. Against eight measured equilibria, ωB97M-V's net reactions are 28 kJ/mol (109%) too favourable for the four in which HF replaces a borate's OH, and 6 (47%) off on average for the rest. Against the NBS tables (Wagman et al., J. Phys. Chem. Ref. Data 11, Suppl. 2, 1982), ωB97M-V in SMD hydrates a lone HF 14 kJ/mol (43%) too weakly, and a water 4 kJ/mol (16%) too strongly, which by itself makes the side with HF too high.", "smiles": "F + O[As](O)O[Si](O)(O)O >> O[As](O)O + O[Si](O)(O)F", "free_energy_at_25_C_kJ_per_mol": {"ωB97M-V": -41.3, "PBE0-D3(BJ)": -40.8, "r²SCAN-D4": -45.8, "LC-ωPBE-D3(BJ)": -39.8, "CCSD(T)": -42.5, "ωB97M-V in C-PCM": -38.4}, "energy_without_thermal_terms_by_ωB97M-V_kJ_per_mol": -22.5}, "other_saddles_or_held_points": {"about": "These are the structures' own B3LYP-D4 energies, with no thermal terms, above the reactants' complex. None is on the paths above.", "list": [{"between": ["intermediate 1", "an adduct"], "is_a_saddle": true, "energy_kJ_per_mol": 30.5, "changing_bonds_ang": ["O–H 1.33", "O–H 1.11"]}, {"between": ["the reactants' complex", "an adduct"], "is_a_saddle": true, "energy_kJ_per_mol": 56.9, "changing_bonds_ang": ["Si–F 2.38", "O–H 1.55", "O–H 1.02"]}]}, "starts_in_the_search": 9985, "series": ["Si(OH)₃ bound to a glass's dopant through O, in which what changes is the group that leaves", "Si(OH)₃–OAs(OH)₂ with each etchant"], "structures_ang": {"the separate cluster": ["O 0.049 -1.047 -2.097", "As 0.842 -1.771 -0.640", "O -0.822 -2.113 0.030", "O 1.119 -0.210 0.265", "Si 0.146 1.075 0.567", "O 0.611 1.853 1.927", "O 0.305 2.257 -0.554", "O -1.400 0.542 0.675", "H 0.718 -0.869 -2.780", "H -0.749 -2.707 0.797", "H 0.531 1.386 2.773", "H 0.147 2.025 -1.481", "H -1.497 -0.423 0.518"], "the reactants' complex": ["O 0.886 -3.050 -0.592", "As 2.159 -1.729 -0.566", "O 1.492 -0.700 -1.888", "O 1.288 -0.952 0.813", "Si 1.561 0.186 1.951", "O 0.589 -0.086 3.226", "O 3.120 0.195 2.457", "O 1.266 1.682 1.354", "F -1.814 -1.165 2.693", "O -1.656 -2.480 -0.596", "P -2.096 -0.983 -0.804", "O -2.255 -0.269 0.524", "O -3.583 -1.105 -1.369", "O -1.193 -0.300 -1.804", "O -1.398 2.326 0.798", "O 1.844 1.934 -1.304", "O -0.724 2.208 -1.640", "H 1.131 -3.747 -1.225", "H 0.499 -0.618 -1.851", "H -0.301 -0.477 3.073", "H 3.480 -0.606 2.866", "H 1.571 1.866 0.431", "H -1.034 2.376 -0.657", "H -0.663 -2.669 -0.607", "H -2.021 -0.816 1.745", "H -3.647 -1.493 -2.259", "H -0.499 2.190 1.173", "H -1.791 1.419 0.791", "H 2.551 2.425 -1.751", "H 1.905 0.990 -1.600", "H 0.287 2.232 -1.600", "H -0.954 1.216 -1.782"], "saddle 1": ["O -0.274 -3.306 0.595", "As 1.234 -2.271 0.365", "O 0.892 -1.695 -1.312", "O 0.409 -0.939 1.240", "Si 0.902 0.454 1.946", "O 1.230 0.460 3.559", "O 0.320 1.883 1.297", "O 2.467 0.524 1.331", "F -1.147 0.405 2.680", "O -2.546 -2.216 0.074", "P -2.602 -0.710 -0.340", "O -2.734 0.200 0.897", "O -4.039 -0.529 -0.983", "O -1.497 -0.349 -1.292", "O 2.926 0.244 -1.421", "O 1.628 2.228 -2.630", "O -0.436 1.987 -1.205", "H -0.142 -4.189 0.207", "H 0.016 -1.231 -1.358", "H 0.440 0.446 4.119", "H -0.517 2.159 1.705", "H 3.032 1.233 1.669", "H -0.082 1.998 -0.259", "H -1.634 -2.633 0.255", "H -2.000 0.241 1.678", "H -4.160 -0.976 -1.839", "H 2.839 0.412 -0.454", "H 2.263 -0.466 -1.569", "H 1.503 1.988 -3.562", "H 2.194 1.502 -2.233", "H 0.384 2.078 -1.847", "H -0.868 1.067 -1.314"], "intermediate 1": ["O -0.861 2.263 2.276", "As -0.115 0.740 3.027", "O -1.610 -0.220 2.858", "O 0.685 0.135 1.495", "Si 2.020 0.875 0.769", "O 1.783 -0.182 -0.642", "O 1.806 2.227 -0.220", "O 3.558 0.300 1.079", "F 2.182 1.920 2.144", "O -0.444 -0.828 -1.515", "P -1.331 -1.530 -0.446", "O -2.031 -2.755 -1.105", "O -0.352 -2.122 0.642", "O -2.364 -0.625 0.162", "O -2.081 1.928 0.027", "O -0.371 2.236 -1.822", "O -0.538 -4.440 -2.368", "H -0.271 3.030 2.374", "H -1.922 -0.321 1.927", "H 2.364 0.023 -1.390", "H 1.883 3.073 0.246", "H 3.837 -0.416 0.491", "H -0.143 -4.042 -3.162", "H 0.523 -0.532 -1.164", "H -1.428 -3.408 -1.604", "H 0.147 -1.369 1.087", "H -1.591 2.123 0.901", "H -2.245 0.921 0.038", "H -0.383 1.356 -2.236", "H 0.475 2.253 -1.302", "H -1.402 2.095 -0.744", "H 0.220 -4.709 -1.824"], "saddle 2": ["O 3.091 0.802 0.202", "As 1.753 0.718 -1.014", "O 0.902 2.095 -0.183", "O 0.787 -0.602 -0.178", "Si 0.306 -2.231 -0.808", "O 0.481 -1.651 -2.374", "O 1.575 -2.973 -0.018", "O -1.171 -2.014 -0.012", "F -0.210 -3.758 -1.380", "O 0.671 -0.417 2.227", "P 0.038 0.804 2.904", "O 0.358 0.743 4.456", "O 0.778 2.105 2.407", "O -1.453 0.901 2.770", "O -1.625 1.891 -1.184", "O -0.920 0.511 -3.341", "O -2.415 0.150 0.546", "H 3.907 0.469 -0.209", "H -0.025 2.159 -0.535", "H -1.913 -0.712 0.310", "H 2.161 -2.364 0.453", "H 0.718 -0.478 1.051", "H -2.150 0.854 -0.145", "H 0.349 -2.326 -3.056", "H 1.301 0.673 4.684", "H -0.308 1.019 -3.895", "H -2.228 2.617 -1.407", "H -1.408 1.417 -2.040", "H -0.385 -0.245 -2.996", "H 0.862 2.145 1.395", "H -2.050 0.464 1.459", "H -1.776 -2.767 -0.086"], "intermediate 2": ["O 3.188 0.794 0.086", "As 1.823 0.774 -1.068", "O 0.900 2.094 -0.240", "O 0.840 -0.623 -0.258", "Si 0.382 -2.297 -0.905", "O 0.547 -1.639 -2.435", "O 1.706 -2.906 -0.103", "O -1.063 -2.113 -0.080", "F -0.072 -3.823 -1.524", "O 0.821 -0.439 2.317", "P 0.221 0.787 2.920", "O 0.566 0.832 4.461", "O 0.830 2.114 2.340", "O -1.328 0.857 2.821", "O -1.569 1.976 -1.239", "O -0.899 0.516 -3.383", "O -2.343 0.166 0.659", "H 2.903 0.877 1.015", "H -0.027 2.156 -0.615", "H -1.881 -0.662 0.371", "H 1.800 -3.867 -0.176", "H 0.830 -0.549 0.756", "H -2.128 0.840 -0.032", "H 0.451 -2.282 -3.153", "H 0.196 1.579 4.964", "H -0.303 1.006 -3.969", "H -1.380 1.480 -2.084", "H -2.100 2.749 -1.482", "H -0.356 -0.229 -3.032", "H 0.861 2.139 1.321", "H -1.759 0.568 1.887", "H -1.658 -2.875 -0.138"], "saddle 3": ["O 3.188 1.095 0.137", "As 2.136 0.758 -1.290", "O 1.127 2.215 -0.886", "O 1.037 -0.493 -0.492", "Si 0.009 -2.056 -1.499", "O -0.026 -0.916 -2.710", "O 1.350 -2.944 -1.152", "O -1.171 -1.893 -0.360", "F -0.699 -3.262 -2.397", "O 0.510 0.153 2.019", "P -0.253 1.426 2.294", "O -0.218 1.799 3.847", "O 0.497 2.654 1.625", "O -1.719 1.413 1.932", "O -1.191 1.502 -2.157", "O -0.627 -2.262 2.176", "O -2.469 0.363 -0.195", "H 4.044 0.651 0.011", "H 0.275 2.152 -1.387", "H -2.011 -0.541 -0.252", "H 2.012 -2.479 -0.621", "H 0.809 -0.266 0.462", "H -2.071 0.901 -0.954", "H -0.320 -1.260 -3.568", "H 0.671 1.808 4.240", "H -0.169 -1.385 2.261", "H -0.788 0.668 -2.507", "H -1.649 1.926 -2.899", "H 0.055 -2.930 2.343", "H 0.762 2.493 0.665", "H -2.153 0.810 0.712", "H -0.950 -2.097 0.602"], "the products' complex": ["O 3.606 1.790 0.222", "As 2.656 0.954 -1.065", "O 1.205 2.051 -0.858", "O 2.048 -0.456 -0.104", "Si -0.444 -2.463 -1.735", "O -0.776 -1.371 -2.912", "O 1.112 -2.578 -1.327", "O -1.434 -2.084 -0.515", "F -0.815 -3.915 -2.324", "O 0.602 0.098 2.088", "P -0.163 1.363 2.318", "O -0.165 1.847 3.825", "O 0.432 2.563 1.510", "O -1.690 1.247 2.066", "O -0.955 1.324 -2.280", "O -0.659 -2.300 1.953", "O -2.498 0.450 -0.169", "H 3.084 1.921 1.035", "H 0.443 1.778 -1.441", "H -2.209 -0.484 -0.291", "H 1.516 -1.784 -0.865", "H 1.524 -0.207 0.707", "H -2.039 0.927 -0.900", "H -0.402 -1.502 -3.797", "H 0.715 1.972 4.219", "H -0.171 -1.448 2.079", "H -0.884 0.406 -2.629", "H -1.245 1.876 -3.022", "H -0.003 -2.998 2.101", "H 0.743 2.348 0.551", "H -2.003 0.912 1.119", "H -1.128 -2.236 0.439"]}, "run_times": ["search by a learned potential (OrbMol-v2) plus a model of solvation (32 atoms): 775 s on 32 vCPUs (Intel Xeon).", "convergence of saddles, with the descents to their ends, by B3LYP-D4 in C-PCM water, in PySCF, 5 runs (32 atoms): 793 to 1,920 s each on 16 vCPUs (AMD EPYC, Intel Xeon).", "relaxation of the lowest candidates by B3LYP-D4 in C-PCM water, in PySCF, 7 runs (32 atoms): 134 to 1,759 s each on 16 vCPUs (AMD EPYC, Intel Xeon).", "vibrations by B3LYP-D4 in C-PCM water, in PySCF, 9 runs (32 atoms): 1,606 to 2,299 s each on 32 vCPUs (AMD EPYC, Intel Xeon).", "def2-TZVPD single points in PySCF, in four functionals in SMD water, and in ωB97M-V also in C-PCM and a vacuum, 10 runs (32 atoms): 1,041 to 2,003 s each on 8 vCPUs (AMD EPYC).", "search by a learned potential (OrbMol-v2) plus a model of solvation, 2 runs (13 to 19 atoms): 99 to 689 s each on 16 vCPUs (Intel Xeon).", "relaxation of the lowest candidates by B3LYP-D4 in C-PCM water, in PySCF, 4 runs (2 to 13 atoms): 12 to 350 s each on 4 vCPUs (AMD EPYC).", "vibrations by B3LYP-D4 in C-PCM water, in PySCF, 2 runs (13 to 19 atoms): 223 to 299 s each on 16 vCPUs (AMD EPYC).", "relaxation of the lowest candidates by B3LYP-D4 in C-PCM water, in PySCF (19 atoms): 320 s on 8 vCPUs (AMD EPYC).", "search by a learned potential (OrbMol-v2) plus a model of solvation, 3 runs (2 to 8 atoms): 11 to 149 s each on 4 vCPUs (AMD EPYC).", "vibrations by B3LYP-D4 in C-PCM water, in PySCF, 3 runs (2 to 8 atoms): 7 to 67 s each on 4 vCPUs (AMD EPYC).", "def2-TZVPD single points in PySCF, in four functionals in SMD water, and in ωB97M-V also in C-PCM and a vacuum, 5 runs (2 to 19 atoms): 11 to 360 s each on 4 vCPUs (AMD EPYC)."]}